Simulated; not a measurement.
{"material": "amorphous Ga₂O₃ on GaP", "family": "amorphous insulators on silicon, germanium and other cubic channels", "design": {"channel": "GaP", "host": "Ga", "guest": null, "share": 0.1, "nitrogen": 0}, "what": "one periodic stack of amorphous Ga₂O₃ and GaP(001), with two interfaces", "formula": "Ga106O99P40", "method": "A stack is periodic, with two abrupt interfaces on GaP(001), and has no native oxide, interlayer, hydrogen or fixed charge. Both of the channel's faces end in Ga. The insulator has just enough extra anions to take the electrons of the faces' cut bonds. The insulator was melted and quenched between the faces by the learned potential PET-MAD, with every mass set to 25 u, under restraints that keep the channel whole, its back bonds free of anions, the anions apart and the film unpolarised. Then r²SCAN relaxed it for up to about eight steps at one k-point, with the channel's inner planes held, and lined up the two sides by the potentials at their atoms. The insulator's edges are medians over 6 cells of the glass alone, which PET-MAD quenched and r²SCAN relaxed. They are from PBE0 with 1/ε∞ of exact exchange, in one snapshot of PET-MAD's zero-point and 300 K vibrations. The channel's edges are HSE06's at r²SCAN's lattice, with the valence edge raised as spin–orbit coupling raises r²SCAN's. The code is our DFT code, but for the channel's lattice and spin–orbit shift and the glass's ε∞, which are VASP's.", "check_against_measurements": {"summary": "This method failed its check, against internal photoemission from one group on 12 channels and photoemission from seven groups on silicon. Between channels, a change in the insulator's conduction edge over the channel's valence edge was 0.68 eV off (root mean square), where 0.5 was allowed and predicting no change gives 0.70. A change of insulator was 0.69 eV off for electrons, against 0.64, and 0.87 for holes, against 0.92. Without silica, both were about twice as far off as predicting no change. Against internal photoemission, the conduction edges of insulators other than silica lay 0.5 eV too low on silicon, on average, and 0.5 eV too high on germanium. Barriers for holes were 0.7 eV too high on average, and Al₂O₃'s and HfO₂'s on silicon 0.9 to 2.3 eV too high. Nine of the alloy channels weren't compared, SiGe among them. The channel's gap, which the barrier for electrons subtracts, is unchecked, as are the density, the permittivity and the bonds.", "properties": {}}, "caveats": ["The potential feels no long-range field, and it sets where the ions near the interface end up, and so the interface's dipole. Melting eight pairs again in r²SCAN moved their mean barriers by up to 0.7 eV, and the standard errors leave that out.", "A stack has a gap if r²SCAN gives it over 0.3 eV at its one k-point. The others are averaged in, and the mean is unsound if they are the majority.", "By our own rule, a cell is partly crystallised if its cations' strongest Bragg peak is over half a perfect crystal's. Glassy ones have 0.15 to 0.4 of it, and some lie between.", "The hybrid's gaps of these glasses can miss those of real films by about 2 eV either way. Silica's is 9.9 eV against a measured 8.9 (Afanas'ev and Stesmans, 2000)."], "this_stack": {"electron_barrier_ev": -0.405, "hole_barrier_ev": 2.854, "r2scan_gap_at_one_k_point_ev": 1.724}, "mean_of_all_stacks": {"electron_barrier_ev": -0.652, "hole_barrier_ev": 3.101, "percent_with_a_gap": 100.0}, "partly_crystallised": false, "strongest_bragg_peak_of_the_cations": 0.213, "mean_atom_of_the_channel_faces": {"bonds_to_insulator_anions": 2.0, "bonds_to_insulator_cations": 0.125, "bonds_along_the_face": 0.0, "share_with_under_four_bonds": 0.0}, "largest_force_left_ev_angstrom": 0.072, "quench_ps": 14.7, "structure_from_learned_potential": {"lattice_angstrom": [[10.9, 0.0, 0.0], [0.0, 10.9, 0.0], [0.0, 0.0, 33.007]], "sites_fractional": [["Ga", 0.99, 0.9816, 0.4167], ["Ga", 0.2462, 0.248, 0.4029], ["Ga", 0.965, 0.4623, 0.4071], ["Ga", 0.2864, 0.7886, 0.4199], ["Ga", 0.5207, 0.0159, 0.4115], ["Ga", 0.7351, 0.2354, 0.4123], ["Ga", 0.4866, 0.4691, 0.4135], ["Ga", 0.765, 0.772, 0.4123], ["P", 0.1167, 0.3741, 0.3672], ["P", 0.3734, 0.1141, 0.3696], ["P", 0.1323, 0.8745, 0.3745], ["P", 0.3784, 0.6287, 0.378], ["P", 0.6248, 0.3719, 0.3702], ["P", 0.8798, 0.1212, 0.3741], ["P", 0.6315, 0.8809, 0.3697], ["P", 0.8719, 0.6255, 0.3724], ["Ga", 0.9952, 0.2436, 0.3291], ["Ga", 0.2458, 0.9955, 0.3293], ["Ga", 0.0045, 0.7483, 0.3318], ["Ga", 0.2519, 0.5079, 0.3317], ["Ga", 0.4983, 0.2482, 0.3301], ["Ga", 0.755, 0.0039, 0.3299], ["Ga", 0.5016, 0.7498, 0.3323], ["Ga", 0.7467, 0.5011, 0.3303], ["P", 0.125, 0.125, 0.289], ["P", 0.375, 0.375, 0.289], ["P", 0.125, 0.625, 0.289], ["P", 0.375, 0.875, 0.289], ["P", 0.625, 0.125, 0.289], ["P", 0.875, 0.375, 0.289], ["P", 0.625, 0.625, 0.289], ["P", 0.875, 0.875, 0.289], ["Ga", 0.0, 0.0, 0.2477], ["Ga", 0.25, 0.25, 0.2477], ["Ga", 0.0, 0.5, 0.2477], ["Ga", 0.25, 0.75, 0.2477], ["Ga", 0.5, 0.0, 0.2477], ["Ga", 0.75, 0.25, 0.2477], ["Ga", 0.5, 0.5, 0.2477], ["Ga", 0.75, 0.75, 0.2477], ["P", 0.125, 0.375, 0.2064], ["P", 0.375, 0.125, 0.2064], ["P", 0.125, 0.875, 0.2064], ["P", 0.375, 0.625, 0.2064], ["P", 0.625, 0.375, 0.2064], ["P", 0.875, 0.125, 0.2064], ["P", 0.625, 0.875, 0.2064], ["P", 0.875, 0.625, 0.2064], ["Ga", 0.0, 0.25, 0.1651], ["Ga", 0.25, 0.0, 0.1651], ["Ga", 0.0, 0.75, 0.1651], ["Ga", 0.25, 0.5, 0.1651], ["Ga", 0.5, 0.25, 0.1651], ["Ga", 0.75, 0.0, 0.1651], ["Ga", 0.5, 0.75, 0.1651], ["Ga", 0.75, 0.5, 0.1651], ["P", 0.125, 0.125, 0.1238], ["P", 0.375, 0.375, 0.1238], ["P", 0.125, 0.625, 0.1238], ["P", 0.375, 0.875, 0.1238], ["P", 0.625, 0.125, 0.1238], ["P", 0.875, 0.375, 0.1238], ["P", 0.625, 0.625, 0.1238], ["P", 0.875, 0.875, 0.1238], ["Ga", 0.0062, 0.9941, 0.0832], ["Ga", 0.2596, 0.2435, 0.0841], ["Ga", 0.9972, 0.5004, 0.0845], ["Ga", 0.2583, 0.7466, 0.0805], ["Ga", 0.5037, 0.9962, 0.0807], ["Ga", 0.7534, 0.2504, 0.0804], ["Ga", 0.5057, 0.4964, 0.079], ["Ga", 0.7486, 0.7501, 0.0832], ["P", 0.1303, 0.3734, 0.0486], ["P", 0.3865, 0.1292, 0.0407], ["P", 0.1387, 0.8803, 0.0417], ["P", 0.3819, 0.6202, 0.0337], ["P", 0.6405, 0.3819, 0.0359], ["P", 0.8809, 0.1142, 0.0417], ["P", 0.6288, 0.8664, 0.0377], ["P", 0.8723, 0.625, 0.0446], ["Ga", 0.0213, 0.2377, 0.0091], ["Ga", 0.2471, 0.0224, 0.9993], ["Ga", 0.0115, 0.7432, 0.0083], ["Ga", 0.2312, 0.4962, 0.0012], ["Ga", 0.5291, 0.237, 0.9981], ["Ga", 0.7663, 0.985, 0.9983], ["Ga", 0.5254, 0.7327, 0.9914], ["Ga", 0.7482, 0.5353, 0.9929], ["O", 0.9502, 0.3396, 0.9701], ["Ga", 0.0995, 0.8574, 0.6421], ["O", 0.8532, 0.0927, 0.5069], ["O", 0.3709, 0.5988, 0.718], ["Ga", 0.2117, 0.7611, 0.7877], ["Ga", 0.819, 0.0349, 0.7235], ["O", 0.145, 0.3811, 0.5928], ["O", 0.5302, 0.3088, 0.8602], ["O", 0.3027, 0.9581, 0.9534], ["Ga", 0.2757, 0.7646, 0.5865], ["O", 0.6252, 0.8102, 0.8668], ["Ga", 0.398, 0.0106, 0.7837], ["O", 0.6485, 0.7021, 0.4453], ["O", 0.5205, 0.6805, 0.5119], ["O", 0.2387, 0.4848, 0.8429], ["Ga", 0.8822, 0.4349, 0.4859], ["O", 0.6405, 0.1156, 0.9826], ["Ga", 0.1735, 0.2406, 0.9331], ["Ga", 0.1129, 0.8797, 0.4979], ["Ga", 0.9489, 0.3675, 0.8244], ["O", 0.2987, 0.1596, 0.5951], ["Ga", 0.8937, 0.2854, 0.9209], ["O", 0.8903, 0.404, 0.8804], ["O", 0.0616, 0.9311, 0.9044], ["Ga", 0.7291, 0.6101, 0.6174], ["O", 0.381, 0.3009, 0.7204], ["Ga", 0.6713, 0.1004, 0.9272], ["O", 0.1282, 0.6549, 0.7533], ["O", 0.4724, 0.303, 0.9516], ["O", 0.7341, 0.2468, 0.9078], ["Ga", 0.0305, 0.4991, 0.9528], ["Ga", 0.4792, 0.7424, 0.7505], ["Ga", 0.8011, 0.8301, 0.6537], ["O", 0.389, 0.4685, 0.559], ["O", 0.1069, 0.7447, 0.5992], ["O", 0.0836, 0.0115, 0.4624], ["Ga", 0.3832, 0.5462, 0.8284], ["Ga", 0.3792, 0.0676, 0.6335], ["O", 0.3473, 0.1557, 0.8097], ["O", 0.9406, 0.1144, 0.6918], ["O", 0.5052, 0.7935, 0.9385], ["O", 0.8116, 0.5448, 0.6642], ["O", 0.8459, 0.3587, 0.4357], ["O", 0.8488, 0.7529, 0.8904], ["Ga", 0.185, 0.4022, 0.648], ["Ga", 0.9961, 0.5495, 0.7674], ["O", 0.8645, 0.132, 0.7666], ["O", 0.6211, 0.1308, 0.4336], ["O", 0.8177, 0.7466, 0.5966], ["Ga", 0.9105, 0.8785, 0.9236], ["O", 0.5971, 0.4186, 0.7119], ["Ga", 0.0147, 0.4463, 0.5658], ["O", 0.0199, 0.181, 0.9114], ["O", 0.3968, 0.686, 0.6201], ["O", 0.122, 0.5513, 0.6696], ["O", 0.9608, 0.7703, 0.6638], ["O", 0.5062, 0.8857, 0.7923], ["O", 0.0356, 0.2241, 0.8334], ["Ga", 0.5219, 0.1942, 0.7143], ["Ga", 0.4746, 0.7962, 0.8402], ["O", 0.868, 0.8812, 0.4412], ["O", 0.6681, 0.0985, 0.7057], ["Ga", 0.6311, 0.0553, 0.6526], ["O", 0.2813, 0.2028, 0.8944], ["Ga", 0.1728, 0.1316, 0.4986], ["Ga", 0.2159, 0.649, 0.7037], ["O", 0.1834, 0.4085, 0.952], ["Ga", 0.7519, 0.4828, 0.7126], ["O", 0.5234, 0.4704, 0.4673], ["O", 0.4092, 0.0662, 0.7319], ["O", 0.9806, 0.5445, 0.8235], ["O", 0.3556, 0.8892, 0.8698], ["Ga", 0.552, 0.815, 0.4776], ["O", 0.0148, 0.5122, 0.4577], ["O", 0.3031, 0.2575, 0.5208], ["Ga", 0.4496, 0.5184, 0.6101], ["O", 0.51, 0.9494, 0.6315], ["O", 0.7843, 0.986, 0.9419], ["Ga", 0.9625, 0.7134, 0.5667], ["Ga", 0.4986, 0.7901, 0.6511], ["Ga", 0.4483, 0.455, 0.7323], ["O", 0.1477, 0.1544, 0.9818], ["Ga", 0.3002, 0.3211, 0.5741], ["O", 0.6631, 0.907, 0.5018], ["O", 0.506, 0.1721, 0.6552], ["O", 0.1685, 0.7543, 0.4624], ["O", 0.0169, 0.3811, 0.7686], ["Ga", 0.7472, 0.255, 0.7695], ["O", 0.3721, 0.6939, 0.7954], ["O", 0.9636, 0.8366, 0.523], ["O", 0.3669, 0.3515, 0.4242], ["O", 0.2038, 0.8093, 0.6845], ["O", 0.6945, 0.5405, 0.883], ["O", 0.8495, 0.9981, 0.8662], ["O", 0.1376, 0.1637, 0.752], ["Ga", 0.2467, 0.1994, 0.7106], ["Ga", 0.8253, 0.9327, 0.4975], ["O", 0.2722, 0.518, 0.4837], ["O", 0.1522, 0.7485, 0.8393], ["O", 0.5815, 0.2165, 0.7708], ["O", 0.7744, 0.3443, 0.8165], ["Ga", 0.9169, 0.1806, 0.5471], ["O", 0.4624, 0.6395, 0.8668], ["O", 0.4278, 0.8828, 0.4429], ["O", 0.1068, 0.6124, 0.9871], ["Ga", 0.1161, 0.5854, 0.8561], ["O", 0.3481, 0.4007, 0.633], ["Ga", 0.3808, 0.5911, 0.5208], ["O", 0.8227, 0.3319, 0.7251], ["Ga", 0.697, 0.3721, 0.8675], ["O", 0.272, 0.9211, 0.6083], ["Ga", 0.7841, 0.8513, 0.8475], ["O", 0.8573, 0.5988, 0.7408], ["O", 0.2236, 0.9787, 0.5251], ["O", 0.6102, 0.5119, 0.6017], ["O", 0.7915, 0.8711, 0.7128], ["O", 0.9356, 0.549, 0.6002], ["O", 0.0476, 0.0009, 0.6174], ["O", 0.9429, 0.3453, 0.5282], ["O", 0.0848, 0.1516, 0.5464], ["O", 0.8823, 0.2145, 0.5996], ["O", 0.5213, 0.0705, 0.9038], ["O", 0.627, 0.6205, 0.964], ["Ga", 0.986, 0.247, 0.7305], ["Ga", 0.4277, 0.9345, 0.9202], ["Ga", 0.9216, 0.1019, 0.6365], ["Ga", 0.1271, 0.6049, 0.4869], ["O", 0.861, 0.5433, 0.9514], ["O", 0.126, 0.297, 0.686], ["Ga", 0.1845, 0.8907, 0.87], ["O", 0.4457, 0.438, 0.7902], ["O", 0.0379, 0.5891, 0.9041], ["O", 0.2613, 0.9066, 0.7646], ["Ga", 0.7703, 0.7477, 0.753], ["Ga", 0.9672, 0.6027, 0.6524], ["Ga", 0.8617, 0.5811, 0.8954], ["Ga", 0.6369, 0.5773, 0.4857], ["Ga", 0.3062, 0.9323, 0.7089], ["O", 0.6234, 0.6668, 0.7505], ["O", 0.8325, 0.8138, 0.7976], ["Ga", 0.5949, 0.6713, 0.9048], ["O", 0.1827, 0.2408, 0.4553], ["O", 0.7807, 0.9928, 0.6364], ["O", 0.0404, 0.5896, 0.5338], ["Ga", 0.3073, 0.3541, 0.4764], ["O", 0.9118, 0.8389, 0.9778], ["O", 0.7795, 0.5433, 0.5077], ["O", 0.276, 0.7143, 0.5352], ["Ga", 0.1688, 0.157, 0.8067], ["Ga", 0.4409, 0.2305, 0.904], ["O", 0.6559, 0.7356, 0.6528], ["Ga", 0.0003, 0.0729, 0.8666], ["O", 0.4452, 0.83, 0.7034], ["Ga", 0.1772, 0.0426, 0.5787], ["Ga", 0.4709, 0.2784, 0.8082], ["O", 0.2583, 0.062, 0.6752], ["O", 0.1331, 0.0125, 0.8341]]}, "structure_after_r2scan": {"lattice_angstrom": [[10.9, 0.0, 0.0], [0.0, 10.9, 0.0], [0.0, 0.0, 33.007]], "sites_fractional": [["Ga", 0.986, 0.9791, 0.4174], ["Ga", 0.241, 0.2494, 0.4029], ["Ga", 0.9597, 0.4605, 0.4072], ["Ga", 0.2818, 0.7893, 0.4205], ["Ga", 0.5175, 0.0154, 0.4121], ["Ga", 0.7315, 0.2336, 0.4126], ["Ga", 0.4833, 0.4714, 0.4111], ["Ga", 0.7586, 0.7681, 0.414], ["P", 0.1114, 0.3741, 0.3671], ["P", 0.3709, 0.1151, 0.3705], ["P", 0.1295, 0.8746, 0.3751], ["P", 0.3753, 0.6317, 0.3778], ["P", 0.6239, 0.3713, 0.37], ["P", 0.8777, 0.1199, 0.3748], ["P", 0.6293, 0.8797, 0.3706], ["P", 0.8687, 0.6256, 0.3731], ["Ga", 0.9927, 0.242, 0.3289], ["Ga", 0.2452, 0.9951, 0.3295], ["Ga", 0.0027, 0.7473, 0.3319], ["Ga", 0.2503, 0.5067, 0.3318], ["Ga", 0.4967, 0.247, 0.33], ["Ga", 0.7535, 0.0023, 0.3302], ["Ga", 0.5003, 0.75, 0.332], ["Ga", 0.7468, 0.5008, 0.3299], ["P", 0.125, 0.125, 0.289], ["P", 0.375, 0.375, 0.289], ["P", 0.125, 0.625, 0.289], ["P", 0.375, 0.875, 0.289], ["P", 0.625, 0.125, 0.289], ["P", 0.875, 0.375, 0.289], ["P", 0.625, 0.625, 0.289], ["P", 0.875, 0.875, 0.289], ["Ga", 0.0, 0.0, 0.2477], ["Ga", 0.25, 0.25, 0.2477], ["Ga", 0.0, 0.5, 0.2477], ["Ga", 0.25, 0.75, 0.2477], ["Ga", 0.5, 0.0, 0.2477], ["Ga", 0.75, 0.25, 0.2477], ["Ga", 0.5, 0.5, 0.2477], ["Ga", 0.75, 0.75, 0.2477], ["P", 0.125, 0.375, 0.2064], ["P", 0.375, 0.125, 0.2064], ["P", 0.125, 0.875, 0.2064], ["P", 0.375, 0.625, 0.2064], ["P", 0.625, 0.375, 0.2064], ["P", 0.875, 0.125, 0.2064], ["P", 0.625, 0.875, 0.2064], ["P", 0.875, 0.625, 0.2064], ["Ga", 0.0, 0.25, 0.1651], ["Ga", 0.25, 0.0, 0.1651], ["Ga", 0.0, 0.75, 0.1651], ["Ga", 0.25, 0.5, 0.1651], ["Ga", 0.5, 0.25, 0.1651], ["Ga", 0.75, 0.0, 0.1651], ["Ga", 0.5, 0.75, 0.1651], ["Ga", 0.75, 0.5, 0.1651], ["P", 0.125, 0.125, 0.1238], ["P", 0.375, 0.375, 0.1238], ["P", 0.125, 0.625, 0.1238], ["P", 0.375, 0.875, 0.1238], ["P", 0.625, 0.125, 0.1238], ["P", 0.875, 0.375, 0.1238], ["P", 0.625, 0.625, 0.1238], ["P", 0.875, 0.875, 0.1238], ["Ga", 0.0027, 0.9968, 0.083], ["Ga", 0.2585, 0.2443, 0.0838], ["Ga", 0.9968, 0.5003, 0.0849], ["Ga", 0.2566, 0.7481, 0.0808], ["Ga", 0.4997, 0.9989, 0.0809], ["Ga", 0.7501, 0.2539, 0.0805], ["Ga", 0.5031, 0.4981, 0.079], ["Ga", 0.7465, 0.7531, 0.0831], ["P", 0.1285, 0.3738, 0.0484], ["P", 0.3842, 0.131, 0.0393], ["P", 0.1384, 0.8847, 0.0419], ["P", 0.3765, 0.6209, 0.034], ["P", 0.6364, 0.3845, 0.0351], ["P", 0.8746, 0.1179, 0.0415], ["P", 0.6237, 0.8715, 0.0379], ["P", 0.8691, 0.6237, 0.0456], ["Ga", 0.0125, 0.2444, 0.0088], ["Ga", 0.2389, 0.0296, 0.998], ["Ga", 0.0129, 0.7412, 0.0117], ["Ga", 0.2267, 0.4951, 0.0], ["Ga", 0.5247, 0.2422, 0.9957], ["Ga", 0.7408, 0.0086, 0.9985], ["Ga", 0.516, 0.7385, 0.9927], ["Ga", 0.7401, 0.5425, 0.9933], ["O", 0.9373, 0.3522, 0.9722], ["Ga", 0.0802, 0.8809, 0.6435], ["O", 0.8445, 0.0953, 0.5094], ["O", 0.3469, 0.626, 0.7229], ["Ga", 0.1925, 0.7833, 0.79], ["Ga", 0.8005, 0.0614, 0.7243], ["O", 0.1359, 0.4005, 0.5957], ["O", 0.5133, 0.3219, 0.8603], ["O", 0.2851, 0.9722, 0.9496], ["Ga", 0.261, 0.7908, 0.5892], ["O", 0.6043, 0.8242, 0.8691], ["Ga", 0.3809, 0.0282, 0.7862], ["O", 0.6375, 0.6939, 0.4456], ["O", 0.5027, 0.6762, 0.5111], ["O", 0.2151, 0.5056, 0.8432], ["Ga", 0.8692, 0.4402, 0.4855], ["O", 0.6344, 0.1265, 0.9761], ["Ga", 0.162, 0.2473, 0.9323], ["Ga", 0.1113, 0.8818, 0.4999], ["Ga", 0.9314, 0.3894, 0.8258], ["O", 0.2794, 0.1851, 0.5977], ["Ga", 0.8795, 0.3059, 0.9224], ["O", 0.8814, 0.423, 0.8815], ["O", 0.0324, 0.9484, 0.9026], ["Ga", 0.7044, 0.6378, 0.6189], ["O", 0.3587, 0.315, 0.7244], ["Ga", 0.6828, 0.0965, 0.917], ["O", 0.107, 0.6798, 0.7556], ["O", 0.4514, 0.3112, 0.9523], ["O", 0.7218, 0.2626, 0.9075], ["Ga", 0.0206, 0.5114, 0.9526], ["Ga", 0.4572, 0.7582, 0.7514], ["Ga", 0.783, 0.8575, 0.6549], ["O", 0.3625, 0.4847, 0.568], ["O", 0.0931, 0.7674, 0.6012], ["O", 0.0777, 0.0127, 0.4637], ["Ga", 0.3615, 0.5629, 0.8289], ["Ga", 0.3596, 0.0918, 0.6357], ["O", 0.3259, 0.1749, 0.8099], ["O", 0.9196, 0.1423, 0.6921], ["O", 0.4887, 0.8021, 0.9404], ["O", 0.7882, 0.5723, 0.6652], ["O", 0.8407, 0.3579, 0.4362], ["O", 0.8335, 0.7692, 0.8898], ["Ga", 0.1667, 0.4324, 0.6511], ["Ga", 0.9745, 0.5747, 0.7689], ["O", 0.8449, 0.1618, 0.7665], ["O", 0.6175, 0.1303, 0.4345], ["O", 0.8045, 0.7624, 0.5972], ["Ga", 0.9043, 0.8722, 0.9286], ["O", 0.5727, 0.4494, 0.7124], ["Ga", 0.0009, 0.4591, 0.5676], ["O", 0.0028, 0.1968, 0.9121], ["O", 0.3794, 0.7146, 0.6227], ["O", 0.0947, 0.5764, 0.6736], ["O", 0.9408, 0.7964, 0.6645], ["O", 0.4884, 0.9028, 0.7942], ["O", 0.0115, 0.2421, 0.8339], ["Ga", 0.4997, 0.2097, 0.7168], ["Ga", 0.4549, 0.8099, 0.8412], ["O", 0.8624, 0.8804, 0.4423], ["O", 0.6501, 0.1233, 0.7061], ["Ga", 0.6129, 0.0838, 0.653], ["O", 0.2712, 0.208, 0.8941], ["Ga", 0.1657, 0.1367, 0.497], ["Ga", 0.1937, 0.6744, 0.7056], ["O", 0.1703, 0.4145, 0.9504], ["Ga", 0.7261, 0.5148, 0.7143], ["O", 0.5071, 0.4565, 0.4669], ["O", 0.3978, 0.0789, 0.7342], ["O", 0.9592, 0.5692, 0.8251], ["O", 0.3389, 0.9062, 0.8704], ["Ga", 0.5451, 0.8109, 0.4776], ["O", 0.0025, 0.5176, 0.4581], ["O", 0.3093, 0.2693, 0.5198], ["Ga", 0.4259, 0.5418, 0.6179], ["O", 0.492, 0.9765, 0.6335], ["O", 0.7805, 0.9841, 0.9439], ["Ga", 0.9522, 0.725, 0.5682], ["Ga", 0.4803, 0.818, 0.6529], ["Ga", 0.4186, 0.4741, 0.7296], ["O", 0.1378, 0.1611, 0.9812], ["Ga", 0.276, 0.3328, 0.5695], ["O", 0.6603, 0.8985, 0.5017], ["O", 0.4848, 0.1981, 0.6573], ["O", 0.1639, 0.7565, 0.4637], ["O", 0.9968, 0.4066, 0.7699], ["Ga", 0.7262, 0.2838, 0.77], ["O", 0.3525, 0.7145, 0.798], ["O", 0.9584, 0.8441, 0.5243], ["O", 0.3546, 0.3644, 0.4204], ["O", 0.1819, 0.8351, 0.6868], ["O", 0.6787, 0.5539, 0.884], ["O", 0.8038, 0.0363, 0.8675], ["O", 0.1142, 0.1868, 0.7534], ["Ga", 0.22, 0.2248, 0.7118], ["Ga", 0.8208, 0.9353, 0.4979], ["O", 0.2622, 0.5221, 0.4892], ["O", 0.1341, 0.7721, 0.8415], ["O", 0.5626, 0.2396, 0.7718], ["O", 0.7565, 0.3675, 0.8178], ["Ga", 0.9102, 0.1941, 0.5463], ["O", 0.4444, 0.6519, 0.8677], ["O", 0.4228, 0.8818, 0.4436], ["O", 0.1041, 0.6125, 0.9885], ["Ga", 0.0964, 0.6097, 0.8572], ["O", 0.3306, 0.4606, 0.6542], ["Ga", 0.3589, 0.6045, 0.5275], ["O", 0.8004, 0.3643, 0.7264], ["Ga", 0.6773, 0.3866, 0.8683], ["O", 0.256, 0.9473, 0.6109], ["Ga", 0.7594, 0.8745, 0.8507], ["O", 0.8368, 0.6276, 0.7426], ["O", 0.2121, 0.9911, 0.5277], ["O", 0.5839, 0.5403, 0.6044], ["O", 0.775, 0.8975, 0.7142], ["O", 0.9282, 0.5657, 0.6021], ["O", 0.031, 0.0242, 0.6181], ["O", 0.9322, 0.3589, 0.5291], ["O", 0.0812, 0.1748, 0.5449], ["O", 0.8758, 0.2362, 0.5984], ["O", 0.5171, 0.0782, 0.9026], ["O", 0.6162, 0.6279, 0.9648], ["Ga", 0.9635, 0.2746, 0.7315], ["Ga", 0.4193, 0.9458, 0.9202], ["Ga", 0.9055, 0.1265, 0.6369], ["Ga", 0.1151, 0.6069, 0.4867], ["O", 0.8495, 0.5524, 0.951], ["O", 0.1018, 0.3229, 0.6873], ["Ga", 0.1682, 0.9156, 0.8722], ["O", 0.4212, 0.4571, 0.79], ["O", 0.0241, 0.6122, 0.906], ["O", 0.2423, 0.9282, 0.7669], ["Ga", 0.7508, 0.7767, 0.755], ["Ga", 0.9442, 0.6275, 0.654], ["Ga", 0.8467, 0.5967, 0.8958], ["Ga", 0.6159, 0.5696, 0.4861], ["Ga", 0.2875, 0.9555, 0.7112], ["O", 0.6066, 0.6921, 0.7508], ["O", 0.8066, 0.8479, 0.7999], ["Ga", 0.576, 0.6811, 0.9059], ["O", 0.1881, 0.2453, 0.4558], ["O", 0.7627, 0.0197, 0.6369], ["O", 0.0325, 0.6005, 0.5351], ["Ga", 0.3243, 0.3667, 0.4753], ["O", 0.9116, 0.8234, 0.9793], ["O", 0.7592, 0.5386, 0.5083], ["O", 0.2656, 0.7382, 0.5383], ["Ga", 0.1464, 0.1749, 0.8081], ["Ga", 0.4318, 0.2355, 0.9043], ["O", 0.6381, 0.7659, 0.6535], ["Ga", 0.9711, 0.0906, 0.868], ["O", 0.4241, 0.8504, 0.7049], ["Ga", 0.1625, 0.0636, 0.5795], ["Ga", 0.448, 0.2993, 0.8083], ["O", 0.2403, 0.087, 0.6779], ["O", 0.1084, 0.0321, 0.8357]]}, "definitions": "The barrier for holes is the channel's valence edge less the insulator's, and that for electrons is the insulator's conduction edge less the channel's. By our own rule, the glass's valence edge passes over one filled level for every 20 anions, which in oxides usually puts it 0.2 to 0.7 eV under the highest, and with nitrogen can put it further. Its conduction edge passes over up to as many empty levels that are spread over fewer than ten atoms.", "run_times": ["r²SCAN and HSE06 on the channel's crystal in our DFT code (8 atoms): 15 s on 16 vCPUs (AMD EPYC).", "melt, quench and vibrations of the glass with PET-MAD, 6 runs (125 atoms): 2,142 to 2,286 s each on 4 vCPUs (AMD EPYC).", "r²SCAN relaxation of the glass in our DFT code, 6 runs (125 atoms): 135 to 645 s each on 16 vCPUs (AMD EPYC, Intel Xeon).", "levels of the glass in our DFT code, once with HSE06 and twice with dielectric-dependent PBE0, 6 runs (125 atoms): 434 to 827 s each on 16 vCPUs (AMD EPYC).", "melt and quench of the insulator on the channel with PET-MAD, 10 runs (245 atoms): 880 to 1,503 s each on 16 vCPUs (AMD EPYC, Intel Xeon).", "r²SCAN relaxation of the stack in our DFT code, 10 runs (245 atoms): 191 to 496 s each on 16 vCPUs (AMD EPYC, Intel Xeon)."]}